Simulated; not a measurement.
{"formula": "KCaUBr6", "space_group": "P-31c", "property": "magnetic ground state among collinear orders", "method": {"name": "r²SCAN+U (U = 1 eV on uranium)", "program": "dft", "known_error": "On oxides and halides of Ce and uranium we have tested it on only two measured magnets, which are too few to give its error."}, "notes": ["The moments are spins alone, and a site's is that within a sphere whose radius is about 0.4 of its atom's shortest bond.", "The values with spin–orbit coupling rest on a further run, with no atom moved and the spins started along c. All the others leave it out. A small change in an actinide's spin doesn't show that the coupling matters little.", "The moments on uranium are the spins alone, without the orbital moment, which opposes the spin and is usually as large or larger. The real moments on uranium, and their order, may be quite different, or they may vanish.", "In our tests on UO₂, CeO₂ and CeF₃, the gap in r²SCAN+U was about 1 to 3 eV too narrow (against the measured gaps in Chen and Kaltsoyannis, J. Phys. Chem. C 126, 11426, 2022; Lukens et al., Chemical Science, 2023; and Itoh et al., Journal of Luminescence, 2009).", "With spin–orbit coupling a gap in r²SCAN+U is usually too narrow, so it needn't be nearer the real one than the gap without."], "caution": "Some of these results are doubtful; see the notes after them.", "values": {"magnetic_order": "ferromagnetic", "kind_of_order_is_decided_in_this_method": false, "net_moment_μB_per_formula_unit": 3.0, "magnetisation_T": 0.1, "site_moments_μB": {"U": 2.79}, "with_spin_orbit": {"sizes_of_spin_moments_μB": {"U": 2.68}, "net_spin_moment_μB_per_formula_unit": 2.9}, "without_it_on_the_same_k_points": {"sizes_of_spin_moments_μB": {"U": 2.79}, "net_spin_moment_μB_per_formula_unit": 3.0}, "list_of_orders": [{"order": "parallel spins", "energy_meV_per_magnetic_atom": 0}, {"order": "spins opposed in none of the U–U pairs at 7.55 Å and half at 8.25 Å", "energy_meV_per_magnetic_atom": 0.0}, {"order": "spins opposed in none of the U–U pairs at 7.55 Å and all at 8.25 Å", "energy_meV_per_magnetic_atom": 0.0}, {"order": "spins opposed in 2/3 of the U–U pairs at 7.55 Å and 1/3 at 8.25 Å", "energy_meV_per_magnetic_atom": 0.1}]}, "structure": {"cell": {"a": 7.546, "c": 14.012}, "sites": [["K", "2b", 0, 0, 0], ["Ca", "2c", "1/3", "2/3", 0.25], ["U", "2d", "2/3", "1/3", 0.25], ["Br", "12i", 0.003, 0.366, 0.1325]], "relaxed_in": "r²SCAN+U (U = 1 eV on uranium)", "starting_structure": "a calculated one from the Alexandria database"}, "ground_state": {"method": "r²SCAN+U", "program": "dft", "energy_above_hull_meV_per_atom": 18}, "notes_on_the_results": {"notes": ["By their coarse meshes of k-points, the list's energies can be several meV off.", "The magnetic order is undecided, since the lowest states are too close to rank with confidence. One of them has opposed spins and no net moment, and the values are for another. The spins lie 7.5 Å or more apart and hardly couple, so they would be paramagnetic at all but the lowest temperatures.", "This is the lowest state found from seven collinear starts. The list's distances and energies, per U, are from rougher runs with fewer k-points, on the structure relaxed from parallel spins. In the rougher runs, an opposed order at +0.1 meV per U has a gap in r²SCAN+U that is 0.05 eV wider than parallel spins'. The list leaves out further states, from +0.1 up.", "The electrons with a U may settle in several states, and this is the lowest that a search found in this cell."]}}